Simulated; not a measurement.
{"formula": "KOsONCl5", "space_group": "P2_1/m", "property": "magnetic ordering temperature, exchange couplings and magnons", "method": {"name": "r²SCAN+rVV10 fit to collinear orders' energies, with a classical Monte Carlo", "program": "The DFT code and UppASD 6.0.2", "known_error": "On insulators in our tests, it came within a quarter of the measured ordering temperature for 8 of 17, and was mostly too high."}, "notes": ["The couplings are from the energies of collinear orders, with the relaxed crystal held. 16 runs were made, in cells of up to 36 atoms. The k-meshes have 12 to 24 points.", "The Curie–Weiss temperature is much rougher than an ordering temperature, and can have the wrong sign where couplings compete.", "A coupling's neighbours are the number of such pairs that an atom of its first site has, on average.", "With the same couplings, quantum spins S would have mean-field and Curie–Weiss temperatures (S + 1)/S times as large as these classical ones.", "The values leave out spin–orbit coupling.", "The remaining notes are on the crystal's structure and ground state.", "Without a U, the gap in r²SCAN+rVV10 of a compound with moments on an open d shell can be several times too narrow.", "The magnetic orders were compared without spin–orbit coupling, which is strong on Os, and can change which is lowest.", "r²SCAN+rVV10 can choose the wrong magnetic order, or give one to a crystal that really has none."], "caution": "Some of these results are doubtful; see the notes after them.", "values": {"neel_temperature_K": 7.9, "mean_field_temperature_K": 50, "curie_weiss_temperature_K": -47, "model_keeps_the_order": true, "magnon_bandwidth_meV": 27, "fastest_magnon_speed_km_per_s": 25, "mean_spins_with_what_they_induce_μB": {"Os": 1.0}, "chief_couplings": [{"pair": "Os–Os", "distance_Å": 5.76, "neighbours": 2, "spins": "parallel", "J_meV": 0.18}, {"pair": "Os–Os", "distance_Å": 6.28, "neighbours": 2, "spins": "half opposed", "J_meV": 0.02}, {"pair": "Os–Os", "distance_Å": 6.78, "neighbours": 2, "spins": "opposed", "J_meV": -6.29}, {"pair": "Os–Os", "distance_Å": 6.86, "neighbours": 2, "spins": "half opposed", "J_meV": -0.04}, {"pair": "Os–Os", "distance_Å": 7.38, "neighbours": 2, "spins": "half opposed", "J_meV": -0.01}, {"pair": "Os–Os", "distance_Å": 8.66, "neighbours": 2, "spins": "half opposed", "J_meV": 0.0}, {"pair": "Os–Os", "distance_Å": 8.9, "neighbours": 4, "spins": "opposed", "J_meV": 0.0}]}, "structure": {"cell": {"a": 5.763, "b": 6.783, "c": 11.186, "beta": 100.55}, "sites": [["K", "2e", 0.2314, 0.25, 0.4112], ["Os", "2e", 0.0556, 0.25, 0.7705], ["O", "2e", 0.4386, 0.25, 0.9774], ["N", "2e", 0.2842, 0.25, 0.8972], ["Cl", "2e", 0.7555, 0.25, 0.5935], ["Cl", "4f", 0.1594, 0.5049, 0.1544], ["Cl", "4f", 0.2397, 0.007, 0.6705]], "relaxed_in": "r²SCAN+rVV10", "starting_structure": "a calculated one from the Open Quantum Materials Database"}, "ground_state": {"method": "r²SCAN+rVV10", "program": "dft", "energy_above_hull_meV_per_atom": 17, "magnetic_order": "antiferromagnetic"}, "notes_on_the_results": {"notes": ["They are fitted to E = −Σ J e·e over pairs of unit vectors, so a positive J favours parallel spins. There are 7 couplings, out to 8.9 Å, which take in those of longer bonds. The fit misses the energies by 0.00 meV per spin, where those energies span 13 meV per spin.", "All of one atom's couplings add up to: Os +12.9 meV. In such a sum each counts as positive where it favours this order. In the model, parallel spins lie 13 meV per spin above this order, with the structure held.", "In the model this order is stable against every small turn, so no spiral, canting or other order lies lower.", "In one direction its order has next to no stiffness, since its layers or chains are hardly coupled or since couplings cancel, and a lone layer or chain of such spins never quite orders. So the Monte Carlo's figure is only an estimate: the temperature at which the order spreads across the finite sample that was simulated, or across one of its layers. Whether and where the real crystal orders would depend on its anisotropy and on quantum fluctuations, which are left out.", "The magnons are from linear spin-wave theory without anisotropy. The long waves' speed in the slowest direction couldn't be settled.", "The remaining notes are on the crystal's structure and ground state.", "Started from a learned potential's guess instead, DFT relaxes the crystal into another form, with space group P2_1/m and 24.91 Å³ per atom, which is 4 meV per atom lower."]}, "run_times": {"this_property": ["r²SCAN+rVV10 single point, 16 runs (spin-polarised): from 8 s (18 atoms, 24 k-points) to 29 s (36 atoms, 12 k-points) on 16 vCPUs, summing to 5.4 min.", "UppASD, classical Heisenberg Monte Carlo temperature scan with the model's ground state and spin waves (4 spins and 32 couplings per cell, supercells of some thousands of spins): 24 s on 16 vCPUs (AMD EPYC).", "Together these used 93 vCPU-minutes."]}}